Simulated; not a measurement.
{"formula": "NiRuSn4", "space_group": "I4/mcm", "property": "electric field gradients and quadrupole couplings", "method": {"name": "r²SCAN", "program": "our DFT code", "known_error": "In our tests on 74 crystals, 83 quadrupole couplings of various elements lay typically 10% from the measured ones, and within 25% four times in five, though small ones can be far off."}, "notes": ["The gradients are for atoms at rest. Vzz is the tensor's principal value of largest size. A coupling is the size of eQVzz/h, for the isotope's tabulated quadrupole moment Q (Stone, IAEA, INDC(NDS)-0833, 2021).", "Spin–orbit coupling is left out, which can move the gradients at and beside Sn. In our tests it moved some heavy elements' by next to nothing, and Bi's in Bi₂Se₃ by over half.", "The gradient at Ni is less sure than the known error says. In our repeats of gradients over 0.3 × 10²¹ V/m² that passed our other checks, our DFT code's and VASP's sizes differed by over a quarter at 17 of 48 sites of Ni and 12 of 44 of Ir, against 4% of all others.", "The remaining notes are on the crystal's structure and ground state.", "r²SCAN puts grey tin, the reference for Sn, about 0.1 eV per atom too far below white tin, the metal (against the real difference in Mehl et al., arXiv:2010.07168). So a metal's formation energy can be about 0.1 eV too high for each Sn atom, as our fit to measured intermetallics also finds, with a wide scatter. That changes its energy above the hull only where elemental Sn is a competing phase."], "caution": "Some of these results are doubtful; see the notes after them.", "values": {"sites": {"Ni": {"Vzz_1e21_V_per_m2": -1.55, "asymmetry": 0.0, "Vzz_axis": "along c (towards a neighbouring Ru)", "isotope": "61Ni", "quadrupole_coupling_size_MHz": 6.05, "highest_NQR_line_MHz": 3.03}, "Ru": {"Vzz_1e21_V_per_m2": 2.83, "asymmetry": 0.0, "isotope": "101Ru", "quadrupole_coupling_size_MHz": 31.4, "highest_NQR_line_MHz": 9.43}, "Sn": {"Vzz_1e21_V_per_m2": -9.22, "asymmetry": 0.76}}}, "structure": {"cell": {"a": 6.434, "c": 11.274}, "sites": [["Ni", "4c", 0, 0, 0], ["Ru", "4a", 0, 0, 0.25], ["Sn", "16l", 0.1621, 0.6621, 0.1304]], "relaxed_in": "r²SCAN", "starting_structure": "a calculated one from the Alexandria database"}, "ground_state": {"method": "r²SCAN", "program": "our DFT code", "energy_above_hull_meV_per_atom": 91, "magnetic_order": "none"}, "notes_on_the_results": {"notes": ["At Ni, a coarser mesh of k-points changes the gradient by 8%.", "By Löwdin's projections, Ni's d orbitals hold 8.94 electrons, and dxy + dx²−y² − (dxz + dyz)/2 − dz² is +0.07, with z along the axis of Vzz. These counts move charge from anions to cations, so they compare only between sites with like neighbours, and to about 0.03 electron. A positive imbalance makes Vzz more positive, but uneven p orbitals, which aren't counted, often outweigh it.", "At Ru and Sn, a coarser mesh of k-points may change the gradient by up to a quarter, or by 0.04 × 10²¹ V/m² where it is small."]}, "run_times": {"this_property": ["Our DFT code, r²SCAN single point with electric field gradients (12 atoms, 800 k-points): 17 s on 16 vCPUs (Intel Xeon).", "Our DFT code, r²SCAN single point with electric field gradients (12 atoms, 432 k-points): 37 s on 4 vCPUs (Intel Xeon).", "Our DFT code, r²SCAN single point (12 atoms, 432 k-points): 54 s on 4 vCPUs (Intel Xeon).", "Together these used 11 vCPU-minutes."]}}